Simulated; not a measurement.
{"formula": "CuPdSnS4", "space_group": "Imma", "property": "magnetic moments under pressure", "method": {"name": "r²SCAN, from cells of slightly less and more volume with the shape and atoms relaxed, at 0 K", "program": "dft", "known_error": "In our tests of r²SCAN on three strongly magnetic metals, the net moment's fall with pressure was within 12% of the measured one in two of them, but three times too small in YFe₂, and in 29 crystals whose d ln m/d ln V was 1 or more, another meta-GGA found no magnetic order in half, and typically differed by a factor of two in the rest."}, "notes": ["The values leave out spin–orbit coupling."], "caution": "The crystal's structure or ground state is in some doubt; see the notes after the results.", "values": {"log_moment_slope_with_log_volume": 5.39, "hydrostatic_bulk_modulus_GPa": 90.0}, "structure": {"cell": {"a": 7.278, "b": 7.322, "c": 10.045}, "sites": [["Cu", "4e", 0, 0.25, 0.6345], ["Pd", "4c", 0.25, 0.25, 0.25], ["Sn", "4a", 0, 0, 0], ["S", "8h", 0, 0.0176, 0.2511], ["S", "8i", 0.2485, 0.25, 0.0092]], "relaxed_in": "r²SCAN", "starting_structure": "a calculated one from the Alexandria database"}, "ground_state": {"method": "r²SCAN", "program": "dft", "energy_above_hull_meV_per_atom": 22, "magnetic_order": "antiferromagnetic", "kind_of_order_is_decided_in_this_method": false}, "notes_on_the_results": {"notes": ["With 2% less and more volume (steps of 0.02 in ln V), and the shape and atoms relaxed, in the same magnetic order, the pressure changes by +1.89 and −1.71 GPa, which is a bulk modulus of 90.0 GPa. Each 1% of volume changes a by 0.36%, b by 0.31% and c by 0.33%.", "The integral of the spin density's size, which is 0.06 μB per atom, changes by −13.39% when squeezed and by +8.16% when stretched, so d ln m/d ln V is 5.39.", "The remaining notes are on the crystal's structure and ground state.", "The magnetic order is undecided, since the lowest states are too close to rank with confidence. Only some starts reach its moments, and DFT often gives such a metal moments that the real one lacks, so this one's may not be real."]}, "run_times": {"this_property": ["r²SCAN relaxation in a fixed cell, 7 runs (28 atoms, 192 k-points, spin-polarised): from 2.2 min to 4.8 min (both of those: 4 steps) on 16 vCPUs, summing to 25 min."]}}